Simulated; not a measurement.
{"formula": "SrLa2HfO6", "space_group": "R3", "property": "Seebeck coefficient against doping and temperature", "of": {"carriers": "holes"}, "method": {"name": "Boltzmann equation at a constant relaxation time, on HSE06's bands with spin–orbit coupling, as our own script fitted them to its levels and r²SCAN's", "program": "The DFT code and BoltzTraP2 26.3.1", "known_error": "In our only tests with gaps over 1 eV in r²SCAN, on three oxides and TiCoSb, whose gaps reach 2.2 eV, it fell short of all 14 measured coefficients, typically by a third."}, "notes": ["BoltzTraP2 interpolated the bands from 210 k-points that symmetry leaves distinct, and misses further points near the edges by about 2 meV.", "Each mass is that of one parabolic band with as many holes and the same conductivity or Seebeck coefficient.", "The values without an axis are for grains of all orientations side by side.", "While one sign of carrier conducts, the coefficient depends on how the relaxation time changes with energy, and not on its length. The second set of values has scattering in proportion to the density of states, which in doped crystals missed measurements by more, nearly always falling short, and sometimes had the wrong sign.", "Doping only moves the Fermi level in the static crystal's bands, which is crude at 10²¹ per cm³. Phonon drag and polarons are left out, and whether the crystal can be so doped or so heated isn't calculated.", "The remaining notes are on the crystal's structure and ground state.", "The gap in r²SCAN is typically 20 to 30% too narrow, by our tests."], "caution": "Some of these results are doubtful; see the notes after them.", "structure": {"cell": {"a": 6.019, "c": 15.192}, "sites": [["Sr", "3a", 0, 0, 0], ["La", "3a", 0, 0, 0.228], ["La", "3a", 0, 0, 0.7294], ["Hf", "3a", 0, 0, 0.5098], ["O", "9b", 0.0538, 0.3409, 0.1129], ["O", "9b", 0.0648, 0.6626, 0.2699]], "relaxed_in": "r²SCAN", "starting_structure": "a calculated one from the Alexandria database"}, "values": {"net_doping_per_cm3": [1e+18, 1e+19, 1e+20, 1e+21], "seebeck_coefficient_microvolt_per_K": {"300 K": [739, 541, 344, 158], "600 K": [810, 612, 414, 218], "900 K": [848, 650, 452, 254]}, "seebeck_coefficient_with_scattering_by_density_of_states_microvolt_per_K": {"300 K": [660, 462, 268, 101], "600 K": [764, 565, 368, 178], "900 K": [814, 616, 418, 222]}, "seebeck_coefficient_by_axis_microvolt_per_K": {"a": {"300 K": [742, 543, 347, 160], "600 K": [811, 612, 414, 217], "900 K": [846, 647, 449, 251]}, "c": {"300 K": [727, 529, 333, 148], "600 K": [809, 611, 413, 219], "900 K": [862, 664, 466, 271]}}, "conductivity_over_relaxation_time_1e18_per_ohm_m_s": {"300 K": [0.0095, 0.095, 0.94, 8.3], "600 K": [0.0062, 0.062, 0.61, 5.7], "900 K": [0.0045, 0.045, 0.45, 4.2]}, "conductivity_over_relaxation_time_by_axis_1e18_per_ohm_m_s": {"a": {"300 K": [0.012, 0.12, 1.2, 11], "600 K": [0.0079, 0.079, 0.79, 7.3], "900 K": [0.0058, 0.058, 0.57, 5.4]}, "c": {"300 K": [0.0044, 0.044, 0.43, 3.7], "600 K": [0.0027, 0.027, 0.27, 2.4], "900 K": [0.002, 0.02, 0.2, 1.9]}}, "fermi_level_below_the_valence_band_top_eV": {"300 K": [-0.16, -0.1, -0.04, 0.03], "600 K": [-0.38, -0.26, -0.14, -0.02], "900 K": [-0.63, -0.45, -0.27, -0.08]}, "conductivity_mass_in_electron_masses": {"300 K": [3.0, 3.0, 3.0, 3.4], "600 K": [4.5, 4.6, 4.6, 5.0], "900 K": [6.2, 6.2, 6.3, 6.6]}, "seebeck_mass_in_electron_masses": {"300 K": [6.7, 6.7, 6.7, 6.6], "600 K": [5.8, 5.8, 5.8, 5.6], "900 K": [5.2, 5.2, 5.2, 5.0]}, "highest_power_factor_over_relaxation_time_1e10_W_per_m_K2_s": {"300 K": 21, "600 K": 27, "900 K": 27}, "doping_at_that_power_factor_per_cm3": {"300 K": 8e+20, "600 K": 1e+21, "900 K": 1e+21}, "seebeck_coefficient_at_that_power_factor_microvolt_per_K": {"300 K": 173, "600 K": 218, "900 K": 254}, "gap_of_these_bands_eV": 5.66}, "ground_state": {"method": "r²SCAN", "program": "dft", "energy_above_hull_meV_per_atom": 75, "magnetic_order": "none"}, "notes_on_the_results": {"notes": ["The bands are r²SCAN's, corrected by a fit to HSE06's own levels at 59 k-points. Near the edges the fit misses a point that is left out of it by about 8 meV, on average.", "The bands have a gap of 5.66 eV, against a gap of 4.71 eV in r²SCAN with spin–orbit coupling. HSE06 places f bands only roughly, so these results would be unreliable if the narrow f bands of La lay near a band edge, which this calculation doesn't tell.", "Within 0.3 eV of their top, the valence bands have maxima at a point near k = (0.53, −0.44, 0.6) (6 valleys, in one spin–orbit branch), at the zone-boundary point k = (0, 0.5, 1) (3 valleys, in one spin–orbit branch, 0.02 eV lower), at a point near k = (0.13, 0.43, 0.61) (6 valleys, in one spin–orbit branch, 0.15 eV lower), at a point near k = (0.4, −0.04, 0.07) (6 valleys, in one spin–orbit branch, 0.20 eV lower) and further off at other points. Here k is in the reciprocal axes of the conventional cell. Valleys with a barrier of under 15 meV between them count as one. Where the coupling parts the spins, a valley that is named for a point may lie beside it.", "The highest power factor is sought among the dopings of 10¹⁷ to 10²¹ per cm³ that give the coefficient the carriers' own sign, and leave the Fermi level within 0.5 eV of the gap. At 600 and 900 K it is still rising at one of those limits."]}, "run_times": {"this_property": ["r²SCAN+SOC single point with band energies, 6 runs (10 atoms, 4×4×4 k-mesh): from 12 s (bands at 15 k-points) to 33 s (bands at 93 k-points) on 16 vCPUs (Intel Xeon), summing to 2.2 min.", "r²SCAN+SOC single point with band energies (10 atoms, 4×4×4 k-mesh, bands at 4 k-points): 56 s on 4 vCPUs (Intel Xeon).", "Gaussian-process model of a hybrid's correction to the bands, 4 runs: 3 to 9 s each on 4 vCPUs (Intel Xeon), summing to 22 s.", "HSE06+SOC single point with band energies, 3 runs (10 atoms, 3×3×3 k-mesh, light settings): from 3.1 min (bands at 16 k-points) to 5.8 min (bands at 21 k-points) on 16 vCPUs (Intel Xeon), summing to 13 min.", "BoltzTraP2, band interpolation and Boltzmann transport (10 atoms, 24 bands, 210 irreducible k-points): 12 s on 4 vCPUs (Intel Xeon).", "BoltzTraP2, band interpolation and search for valleys (10 atoms, 24 bands, 210 irreducible k-points): 6 s on 4 vCPUs (Intel Xeon).", "Together these used 4.3 vCPU-hours."]}}